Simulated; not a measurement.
{"formula": "CaYMg17", "space_group": "R3m", "property": "orbital make-up of the electronic states", "method": {"name": "r²SCAN, with Löwdin's projections of the states", "program": "our DFT code", "known_error": "In our tests on 61 crystals, our DFT code and VASP agreed within 0.05 eV on a centre and 1 point on a share nine times in ten, but another choice of orbitals often changes a share by 10 to 60% of itself, and typically moves a centre by 0.1 eV, or by 0.3 for an early metal's d and 0.7 for a metal's p."}, "notes": ["Our DFT code projects the states on free atoms' orbitals, made orthogonal by Löwdin's method, and our own script averages over energy, so counts and shares are approximate.", "A shell's centre is the mean energy of the middle 80% of its filled states, over all its element's atoms, and its marks are the means around their 10% and 90% points. Its count includes its share of the bonds, so a formally empty shell has one too.", "Energies are from the Fermi level, and states are counted down to −17 eV. A shell may have gaps between its marks, so its centre is a mean and needn't be a level. Weight in a distant band can pull a mark far out, and the centre too.", "Densities of states are of both spins, and are converged to about 5%, except beside narrow peaks and in dips. Those at the Fermi level are averaged over about 0.1 eV, so beside a steep edge they take in its tail.", "The empty d shell of Ca is projected on for the shares, and not for the counts.", "The d shells of Ca and Y are wide enough to take in part of the neighbours' states, so their weight in the filled states and at the Fermi level can be too high."], "caution": "Some of these results are doubtful; see the notes after them.", "values": {"filled_shells": {"Y 4d": {"electrons_per_atom": 2.7, "centre_eV": -1.1, "lower_mark_eV": -3.2, "upper_mark_eV": -0.2}}, "states_at_the_fermi_level_per_eV_per_atom": 0.42, "mean_states_per_eV_per_atom_in_ranges_from_the_fermi_level": {"−1.5 to 0 eV": 0.47, "−0.3 to 0 eV": 0.46, "0 to 0.3 eV": 0.37, "0 to 1.5 eV": 0.46}, "shares_at_the_fermi_level_percent": {"Y 4d": 17, "Ca 3d": 11, "the rest": 72}, "states_at_the_fermi_level_per_eV_per_atom_of_its_element": {"Ca 3d": 0.85, "Y 4d": 1.37}}, "structure": {"cell": {"a": 10.276, "c": 15.201}, "sites": [["Ca", "3a", 0, 0, 0.0005], ["Y", "3a", 0, 0, 0.334], ["Mg", "3a", 0, 0, 0.5645], ["Mg", "3a", 0, 0, 0.7635], ["Mg", "9b", 0.1655, 0.8345, 0.1507], ["Mg", "9b", 0.1656, 0.8344, 0.4972], ["Mg", "9b", 0.1719, 0.8281, 0.846], ["Mg", "18c", 0.0315, 0.3633, 0.3314]], "relaxed_in": "r²SCAN", "starting_structure": "a calculated one from the Alexandria database"}, "ground_state": {"method": "r²SCAN", "program": "our DFT code", "energy_above_hull_meV_per_atom": 14, "magnetic_order": "none"}, "notes_on_the_results": {"notes": ["Within 1.5 eV of the Fermi level the density of states, per eV and atom and averaged over about 0.1 eV, is highest (0.70) at the upper end of that range. Within 1.5 eV of the Fermi level it is lowest (0.29) at +0.55 eV.", "The rest of the states lies in shells that aren't named, such as most elements' outer s, or in no orbital, as between the atoms. At the Fermi level it is so large that the named shells are a poor description. Most metals' empty p shells aren't projected on, so their neighbours' counts and shares take in part of that weight."]}, "run_times": {"this_property": ["Our DFT code, r²SCAN single point with density of states, 2 runs (19 atoms, 5×5×5 k-mesh, 9×9×9 k-mesh for the density of states): 56 to 68 s each on 16 vCPUs (AMD EPYC).", "Of these, the runs added for the analysis of the shells (methods run: r²SCAN) used 18 vCPU-minutes.", "Of these, the runs added for the analysis of the Fermi level (methods run: r²SCAN) used 15 vCPU-minutes.", "A calculation may also rest on runs that weren't added for it."]}}